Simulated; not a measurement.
{"formula": "Ba4OSe3", "space_group": "Pmm2", "property": "refractive index and optical absorption", "method": {"name": "r²SCAN+rVV10 by independent particles, moved to HSE06's gap, without excitons, local fields, phonons or spin–orbit coupling", "program": "dft", "known_error": "In our tests on 54 crystals with direct gaps over 1.2 eV, it missed the refractive index measured below the gap by 3% on average, while Abbe numbers were about a quarter too high, and absorption near the edge was often only half the measured."}, "notes": ["The onsets share the error of HSE06's gap. In our tests on 150 semiconductors to which it gave 1 to 4 eV, HSE06 missed the measured gap by 0.3 eV on average, and was up to about 1 eV too narrow in ionic ones.", "The remaining notes are on the crystal's structure and ground state.", "The gap in r²SCAN+rVV10 is typically 20 to 30% too narrow, by our tests."], "values": {"refractive_index_at_long_wavelengths": 2.15, "electronic_permittivity": 4.63, "refractive_index_at_589_nm": 2.27, "refractive_index_at_589_nm_by_polarisation": {"along a": 2.26, "along b": 2.28, "along c": 2.27}, "birefringence_at_long_wavelengths": 0.024, "birefringence_at_589_nm": 0.022, "abbe_number": 12, "onset_of_direct_absorption_at_1_per_μm_eV": 2.98, "onset_above_band_gap_eV": 0.23, "onset_of_direct_absorption_at_10_per_μm_eV": 3.48, "direct_absorption_at_589_nm_per_μm": 0, "efficiency_of_an_ideal_solar_cell_0.5_μm_thick_by_direct_absorption_percent": 4.8}, "structure": {"cell": {"a": 4.442, "b": 9.029, "c": 6.563}, "sites": [["Ba", "1a", 0, 0, 0], ["Ba", "1b", 0, 0.5, 0.0693], ["Ba", "2h", 0.5, 0.2184, 0.5637], ["O", "1a", 0, 0, 0.6225], ["Se", "1b", 0, 0.5, 0.5705], ["Se", "2h", 0.5, 0.2449, 0.0714]], "relaxed_in": "r²SCAN+rVV10", "starting_structure": "a calculated one from the Open Quantum Materials Database"}, "ground_state": {"method": "r²SCAN+rVV10", "program": "dft", "energy_above_hull_meV_per_atom": 119, "magnetic_order": "none"}, "notes_on_the_results": {"notes": ["Every transition is moved up by 0.53 eV, which makes the least direct gap 2.75 eV, as in HSE06. That is also its band gap.", "The transition across r²SCAN+rVV10's least direct gap, at Γ, is weak: its Kane energy 2|p|²/m is 0.12 eV, as a mean over polarisations (0.35 along a, 0.00 along b and 0.00 along c). The first transition at that point whose mean Kane energy is 1 eV or more lies 0.20 eV higher.", "Some polarisation reaches 1 per μm at 2.93 eV, and at 3.43 eV all of them do, a spread of 0.50 eV. By axis, it is first reached at 2.93 eV along a, 3.01 eV along b and 3.43 eV along c.", "Up to 10 eV, the mean ε₂, smoothed by 0.1 eV, has a peak of 7.0 at 7.0 eV.", "Sunlight (AM1.5G) offers 3.5 mA/cm² above the band gap of 2.75 eV, of which a film 500 nm thick on a mirror, with no reflection at its front, absorbs 2.1. With only the radiative loss of a perfect absorber with that gap, a film's efficiency would be 4.8%.", "Spin–orbit coupling, which is left out, narrows the band gap by 0.06 eV, and may move the onsets by as much. The Abbe number would be lower, with the edge so near to blue light.", "The remaining notes are on the crystal's structure and ground state.", "The crystal's relaxation began in space group Pm with 8 atoms in the primitive cell, and ended within 0.03 Å of the higher symmetry of space group Pmm2."]}, "run_times": {"this_property": ["HSE06 single point with band energies (8 atoms, 36 k-points, bands at 8 k-points): 28 s on 16 vCPUs (AMD EPYC).", "r²SCAN+rVV10 single point with independent-particle optics, 2 runs (8 atoms, 60 k-points): 43 s (1 k-point for the optics, 37 empty bands) and 11 min (66 empty bands, k·p interpolation between the k-points) on 4 vCPUs (AMD EPYC).", "Together these used 55 vCPU-minutes."]}}